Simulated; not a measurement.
{"material": "OsAl", "structure_type": "CsCl type", "space_group": "Pm-3m (221)", "method": "Plane-wave PAW DFT, on a perfect, fully ordered crystal. r²SCAN, PBEsol and RPBE each relaxed it at 0 K within its space group, and searched its primitive cell for a lower electronic or magnetic state. Each keeps its own lattice. The main method is r²SCAN, whose lattice and moments any further method takes, with no such search. Spin–orbit coupling is left out unless it's named. The linearised Boltzmann equation was solved with harmonic phonons and their couplings from density-functional perturbation theory. It leaves out thermal expansion, anharmonicity, defects, and scattering by other electrons or by spins. A mean resistivity is that of the mean conductivity. A mean free path is the Fermi surface's ρλ over the resistivity, unless it's weighted by the current.", "lab_check": "This method missed its lab check. At room temperature the main method differed from the measured phonon-limited resistivities of 10 compounds by a factor of 1.6 on average (7 too low). Studies of one compound can differ by 70%. It differed from 16 less certain values, most of which include defects' resistance, by a factor of 1.9 on average (15 too low).", "conventional_cell_by_method": {"r²SCAN": {"a_A": 2.9976}, "PBEsol": {"a_A": 2.9927}, "RPBE": {"a_A": 3.0334}}, "primitive_cell_in_r²SCAN": {"vectors_A": [[2.9976, 0.0, 0.0], [0.0, 2.9976, 0.0], [0.0, 0.0, 2.9976]], "fractional_sites": [["Al", 0.0, 0.0, 0.0], ["Os", 0.5, 0.5, 0.5]]}, "by_method": {"r²SCAN": {"resistivity_uohm_cm": {"295 K": 6.45, "373 K": 8.31, "673 K": 15.4}, "at_295_K": {"mean_free_path_nm": 8.66, "current_weighted_mean_free_path_nm": 9.21}, "on_the_0_K_Fermi_surface": {"electron_phonon_coupling": 0.455, "transport_coupling": 0.439, "log_mean_phonon_meV": 15.1, "squared_plasma_energy_eV2": 74.0}}, "PBEsol": {"resistivity_uohm_cm": {"295 K": 6.17, "373 K": 7.94, "673 K": 14.6}, "at_295_K": {"mean_free_path_nm": 8.94, "current_weighted_mean_free_path_nm": 9.46}, "on_the_0_K_Fermi_surface": {"electron_phonon_coupling": 0.435, "transport_coupling": 0.418, "log_mean_phonon_meV": 14.5, "squared_plasma_energy_eV2": 73.5}}, "RPBE": {"resistivity_uohm_cm": {"295 K": 6.98, "373 K": 8.98, "673 K": 16.5}, "at_295_K": {"mean_free_path_nm": 8.15, "current_weighted_mean_free_path_nm": 8.64}, "on_the_0_K_Fermi_surface": {"electron_phonon_coupling": 0.449, "transport_coupling": 0.436, "log_mean_phonon_meV": 13.8, "squared_plasma_energy_eV2": 67.9}}, "r²SCAN with spin–orbit coupling": {"resistivity_uohm_cm": {"295 K": 7.75, "373 K": 9.98, "673 K": 18.4}, "at_295_K": {"mean_free_path_nm": 7.86, "current_weighted_mean_free_path_nm": 8.31}, "on_the_0_K_Fermi_surface": {"electron_phonon_coupling": 0.456, "transport_coupling": 0.444, "log_mean_phonon_meV": 15.4, "squared_plasma_energy_eV2": 62.8}}}, "mean_resistivity_at_295_K": {"range_across_methods_as_percent_of_their_mean": 23.0, "over_copper's_in_the_same_functional": {"r²SCAN": 3.89, "PBEsol": 3.8, "RPBE": 3.74, "r²SCAN with spin–orbit coupling": 4.67}}, "convergence_in_r²SCAN_at_295_K": {"meshes": {"electrons": [20, 20, 20], "phonons": [5, 5, 5], "scattering": [20, 20, 20]}, "compared_with": {"electrons": [28, 28, 28], "phonons": [7, 7, 7], "scattering": [28, 28, 28]}, "largest_change_of_the_resistivity_along_an_axis_percent": 0.1}, "run_times": ["r²SCAN relaxation of the crystal, with a search for lower electronic states, in the DFT code (2 atoms): 17 s on 16 vCPUs (AMD EPYC).", "PBEsol relaxation of the crystal, with a search for lower electronic states, in the DFT code (2 atoms): 12 s on 32 vCPUs (AMD EPYC).", "RPBE relaxation of the crystal, with a search for lower electronic states, in the DFT code (2 atoms): 13 s on 32 vCPUs (AMD EPYC).", "r²SCAN phonons and phonon-limited resistivity, in the DFT code, 3 runs (2 atoms): 138 to 428 s each on 32 vCPUs (AMD EPYC).", "PBEsol phonons and phonon-limited resistivity, in the DFT code, 2 runs (2 atoms): 99 to 192 s each on 32 vCPUs (Intel Xeon).", "RPBE phonons and phonon-limited resistivity, in the DFT code, 2 runs (2 atoms): 107 to 124 s each on 32 vCPUs (AMD EPYC).", "r²SCAN with spin–orbit coupling phonons and phonon-limited resistivity, in the DFT code, 2 runs (2 atoms): 402 to 482 s each on 32 vCPUs (AMD EPYC, Intel Xeon)."]}